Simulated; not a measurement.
{"formula": "Ti5FeRh4", "space_group": "P4/mmm", "property": "Bader charges", "method": {"name": "r²SCAN, with Bader's analysis of the density", "program": "our DFT code", "known_error": "In our tests on over 100 crystals, our DFT code's and VASP's mean charges of an element differed by 0.01 e in the median, and by about 0.3 e at most, in perchlorates, where our DFT code's match a calculation with all the electrons."}, "notes": ["Sites are numbered by element in the order of the structure's list, and are given only where an element's atoms differ by 0.05 e or more.", "A Bader charge is not an oxidation state: in a salt it's usually smaller, and in an alloy it also counts how the atoms share the space.", "Our own script averages the atoms' charges, and gives any maximum of the density on a bond between two like atoms of a non-metal or metalloid to those atoms.", "Electrons between the atoms, as in an electride, count as an atom's unless the density has a maximum there.", "The remaining notes are on the crystal's structure and ground state.", "r²SCAN puts the magnetic metals Cr, Fe and Co too low in energy beside many of their compounds, so one that has been made can seem unstable, most of all where that element is among its competing phases.", "r²SCAN can give a metal moments that are too large, or that the real one lacks, and can choose the wrong order."], "values": {"mean_charges_e": {"Ti": 1.39, "Fe": -1.21, "Rh": -1.44}, "charges_of_unlike_sites_e": {"Ti1": 1.39, "Ti2": 1.47, "Ti3": 1.32}, "mean_basin_volumes_Å3": {"Ti": 9.7, "Fe": 16.2, "Rh": 20.0}}, "structure": {"cell": {"a": 2.986, "c": 16.219}, "sites": [["Ti", "1a", 0, 0, 0], ["Ti", "2g", 0, 0, 0.2065], ["Ti", "2g", 0, 0, 0.41], ["Fe", "1d", 0.5, 0.5, 0.5], ["Rh", "2h", 0.5, 0.5, 0.1097], ["Rh", "2h", 0.5, 0.5, 0.3071]], "relaxed_in": "r²SCAN", "starting_structure": "a calculated one from the Alexandria database"}, "ground_state": {"method": "r²SCAN", "program": "our DFT code", "energy_above_hull_meV_per_atom": 17, "magnetic_order": "ferrimagnetic"}, "run_times": {"this_property": ["Our DFT code, r²SCAN single point with Bader charges (10 atoms, 1,152 k-points, spin-polarised): 57 s on 16 vCPUs (AMD EPYC)."]}}